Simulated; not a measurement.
{"material": "amorphous SiO₂/largely crystalline HfO₂ with an oxide layer of 50% Hg and 50% Zr", "family": "dipole layers between amorphous silica and largely crystalline hafnia", "design": {"dopant": "Zr", "codopant": "Hg", "share": 50}, "added_cations_1e14_per_cm2": {"Hg": 3.63, "Zr": 3.63}, "method": "Learned potentials made this structure. NEP89 quenched the two films, and PET-MAD relaxed them, and then, with every mass set to 25 u, melted the middle of the stack at 5000 K, held it at 3200 K for 4.5 ps, cooled it to 1400 K in 9 ps and then to 100 K, and relaxed it. r²SCAN at 500 eV (PAW, Γ point, dipole correction) then relaxed it for up to 12 steps, towards 0.12 eV/Å. Atoms tagged 0 stayed where the potentials put them, and those tagged 2 moved as one body. The undoped stacks' and crystalline oxides' values were calculated beforehand in the DFT code, with the same PAW files. A threshold shift is the vacuum step of a blank, which is the same stack with a layer of HfO₂, less this stack's.", "check_against_measurements": "This method missed its check: for six elements, differences between mean shifts were 0.32 V off, where 0.25 was allowed and predicting no change gives 0.44. That supports a large change's direction, and not its size. The other quantities are unchecked. No measured shift was compared for Hg. No measured shift was compared for Zr.", "limits": "There is no silicon channel, gate metal or fixed charge, and the layer was put at the interface by hand. The potentials have no explicit long-range electrostatics. PET-MAD's energies favour large dipoles more than r²SCAN's do, so it probably exaggerates differences between layers. The slab's free faces can set its gap. The melt's height is fixed by an assumed volume for each oxide, which the added thickness mostly repeats.", "note": "This is one small glass. Its step scatters from glass to glass by 0.6 to 1.2 V, depending on the layer, so only the mean of many is a prediction. A state's shares are as the DFT code divides it among the atoms, and another division would give other shares.", "zero_of_the_shifts": "The blank only adds HfO₂ to HfO₂, which should shift nothing, yet its vacuum step lies 0.26 ± 0.05 V from that of the stack with no layer, for an unknown cause. So the zero of these shifts is unsure by about that much, and those from the blank were mostly more negative than the measured ones.", "r2SCAN": {"vacuum_step_hafnia_less_silica_eV": -2.002, "slab_gap_eV": 3.387, "highest_filled_state_shares": {"O": 0.86, "Si": 0.01, "Hf": 0.01, "Hg": 0.11, "Zr": 0.01}, "lowest_empty_state_shares": {"O": 0.51, "Si": 0.02, "Hf": 0.05, "Hg": 0.38, "Zr": 0.04}, "threshold_shift_V": 1.268, "largest_force_left_eV_per_angstrom": 0.072, "dopants": {"Hg": {"effective_coordination_number": 2.09, "oxygen_bond_angstrom": 2.007, "share_of_its_oxygens_on_Si": 0.43, "share_of_its_oxygens_on_Hf": 0.29}, "Zr": {"effective_coordination_number": 5.0, "oxygen_bond_angstrom": 2.054, "share_of_its_oxygens_on_Si": 0.27, "share_of_its_oxygens_on_Hf": 0.64}}, "Si_O_Si_bridges": 42, "oxygens_on_one_Si": 12, "O_O_bonds": 0}, "structure_from_the_learned_potentials": {"cell_angstrom": [10.5, 10.5, 29.0], "elements": "O O Si O O O O O O O Si O O O Si Si O O Si Si O O Si Si O O Si O Si Si O Si Si Si Si Si O Si Si O Si O Si O O O O O Si O O O O O O Si O O O O O O O Si O O Si O O O O O O Hf Hf Hf O O O Hf O O O O O Hf O O O Hf Hf Hf O O O Hf O O O O O Hf O O O O O O O Hf O O O O Hf O Hf O O Hf Hf O O O Hf O O O O O Hf O Hf Hf Hf Hf O Hf O O O Hf O Hf Hg O O O O Hg O O Hg O Zr Zr O O Zr O Zr Hg O O", "tags": "10100010110100101111011010000011100011111111101011110000100000100001011122112221211122111112122221211212212122121111121221112222222111121112222111111111111111111111", "positions_angstrom": [[8.289, 8.88, 9.903], [10.096, 2.97, 6.023], [1.086, 9.386, 11.157], [10.276, 7.886, 8.146], [8.275, 9.634, 7.502], [0.673, 5.413, 7.264], [8.132, 4.325, 10.432], [6.567, 9.819, 5.358], [1.001, 6.55, 9.758], [1.307, 1.717, 15.162], [7.968, 6.648, 6.372], [4.248, 0.773, 14.23], [10.433, 0.871, 7.567], [6.603, 4.826, 8.364], [8.219, 0.641, 13.546], [10.237, 1.318, 6.012], [6.477, 5.937, 13.389], [6.426, 7.639, 15.386], [8.67, 3.032, 9.594], [1.59, 5.575, 10.911], [8.426, 7.992, 5.516], [5.386, 0.933, 10.48], [6.34, 6.956, 12.134], [3.906, 7.888, 7.922], [3.166, 6.064, 11.036], [9.047, 0.356, 5.388], [1.273, 0.52, 8.398], [5.052, 3.951, 6.542], [8.095, 9.594, 5.89], [8.754, 8.41, 8.454], [5.59, 3.678, 10.509], [3.678, 7.614, 10.97], [5.65, 2.278, 9.659], [2.573, 0.771, 5.858], [4.541, 2.48, 6.993], [5.128, 10.182, 6.023], [2.399, 8.484, 11.457], [4.073, 4.448, 16.208], [8.56, 8.967, 11.482], [7.983, 10.349, 12.127], [6.644, 4.815, 10.002], [4.93, 7.807, 12.035], [6.343, 6.048, 15.019], [1.472, 4.156, 10.15], [7.416, 5.134, 15.88], [2.347, 10.496, 7.294], [7.285, 2.222, 9.169], [4.578, 6.407, 7.773], [0.952, 2.676, 10.493], [0.775, 5.712, 12.298], [6.332, 6.211, 10.698], [9.839, 2.27, 10.433], [7.896, 7.128, 7.941], [5.435, 1.147, 6.705], [3.135, 2.264, 6.197], [9.962, 4.317, 6.985], [1.272, 0.023, 12.279], [4.354, 2.448, 8.599], [2.32, 7.533, 7.683], [6.473, 6.124, 6.014], [8.878, 5.3, 6.262], [1.109, 0.936, 5.178], [4.097, 8.22, 9.508], [0.96, 6.769, 8.158], [9.624, 3.639, 8.432], [4.681, 8.892, 6.908], [5.628, 5.337, 7.165], [1.686, 1.78, 9.339], [3.78, 10.468, 5.099], [10.16, 8.709, 11.6], [2.449, 4.423, 16.045], [1.042, 9.878, 9.588], [5.828, 5.692, 21.891], [7.083, 2.19, 23.472], [1.098, 3.045, 16.613], [5.862, 2.436, 19.695], [8.551, 5.694, 22.077], [5.829, 2.191, 21.89], [5.791, 0.442, 23.847], [8.62, 0.74, 18.333], [5.789, 7.447, 23.846], [9.727, 9.526, 18.22], [0.004, 4.523, 17.74], [3.65, 7.404, 16.813], [0.536, 3.943, 23.838], [9.668, 7.443, 22.365], [1.969, 0.484, 20.042], [9.944, 7.28, 16.836], [7.224, 9.476, 17.932], [3.475, 0.352, 18.554], [6.231, 9.542, 19.87], [7.085, 9.189, 23.472], [4.664, 9.09, 18.832], [3.304, 2.193, 22.086], [5.832, 9.188, 21.888], [9.666, 3.943, 22.364], [0.537, 0.442, 23.839], [2.202, 2.006, 18.024], [8.553, 9.192, 22.078], [5.01, 1.704, 18.073], [9.023, 2.003, 13.226], [4.415, 7.445, 22.376], [1.534, 8.454, 15.179], [8.233, 7.441, 23.895], [2.978, 3.943, 23.898], [7.325, 7.777, 20.135], [5.79, 3.945, 23.847], [4.619, 3.946, 20.304], [8.23, 3.943, 23.89], [1.828, 9.192, 23.472], [9.829, 3.736, 20.304], [0.536, 7.442, 23.839], [4.827, 5.548, 15.304], [10.033, 7.584, 20.012], [6.481, 5.906, 19.699], [4.321, 4.772, 17.791], [0.862, 2.267, 19.743], [0.579, 5.687, 21.882], [9.49, 10.336, 14.249], [1.829, 5.69, 23.471], [7.085, 5.693, 23.472], [4.605, 6.754, 20.076], [4.673, 0.574, 20.293], [6.95, 0.781, 14.506], [9.666, 0.444, 22.366], [3.301, 9.195, 22.086], [2.977, 0.443, 23.901], [3.302, 5.694, 22.085], [0.576, 2.191, 21.884], [8.232, 0.441, 23.894], [4.417, 0.444, 22.377], [9.89, 0.553, 20.196], [8.489, 4.078, 17.183], [0.611, 9.458, 19.742], [5.357, 8.324, 16.968], [4.418, 3.945, 22.375], [6.982, 3.954, 18.997], [8.525, 7.778, 18.342], [1.82, 4.079, 19.85], [0.578, 9.188, 21.884], [8.549, 2.192, 22.078], [1.83, 2.192, 23.47], [2.976, 7.443, 23.899], [3.35, 5.341, 19.375], [9.588, 8.678, 15.382], [10.108, 2.063, 18.036], [7.694, 7.836, 12.245], [6.485, 6.916, 17.959], [1.294, 2.59, 12.076], [10.465, 4.705, 13.827], [7.253, 0.854, 19.798], [4.753, 3.052, 15.745], [4.809, 0.887, 12.344], [9.834, 3.718, 15.516], [1.751, 7.659, 17.002], [0.448, 1.405, 13.426], [1.76, 6.495, 18.79], [7.616, 2.06, 17.067], [5.652, 1.365, 15.985], [8.596, 5.764, 18.748], [0.076, 5.458, 19.548], [2.886, 9.807, 14.573], [4.568, 10.23, 16.592], [1.946, 9.301, 18.147]]}, "structure_after_r2SCAN": {"cell_angstrom": [10.5, 10.5, 29.0], "elements": "O O Si O O O O O O O Si O O O Si Si O O Si Si O O Si Si O O Si O Si Si O Si Si Si Si Si O Si Si O Si O Si O O O O O Si O O O O O O Si O O O O O O O Si O O Si O O O O O O Hf Hf Hf O O O Hf O O O O O Hf O O O Hf Hf Hf O O O Hf O O O O O Hf O O O O O O O Hf O O O O Hf O Hf O O Hf Hf O O O Hf O O O O O Hf O Hf Hf Hf Hf O Hf O O O Hf O Hf Hg O O O O Hg O O Hg O Zr Zr O O Zr O Zr Hg O O", "tags": "10100010110100101111011010000011100011111111101011110000100000100001011122112221211122111112122221211212212122121111121221112222222111121112222111111111111111111111", "positions_angstrom": [[8.309, 8.888, 9.894], [10.096, 2.97, 6.023], [1.121, 9.394, 11.15], [10.276, 7.886, 8.146], [8.275, 9.634, 7.502], [0.673, 5.413, 7.264], [8.148, 4.305, 10.435], [6.567, 9.819, 5.358], [1.005, 6.583, 9.758], [1.409, 1.733, 15.053], [7.968, 6.648, 6.372], [4.239, 0.861, 14.143], [10.433, 0.871, 7.567], [6.603, 4.826, 8.364], [8.272, 0.719, 13.44], [10.237, 1.318, 6.012], [6.598, 5.903, 13.276], [6.597, 7.67, 15.223], [8.69, 3.019, 9.593], [1.634, 5.593, 10.864], [8.426, 7.992, 5.516], [5.416, 0.895, 10.411], [6.393, 6.968, 12.074], [3.906, 7.888, 7.922], [3.207, 6.074, 10.981], [9.047, 0.356, 5.388], [1.273, 0.52, 8.398], [5.052, 3.951, 6.542], [8.095, 9.594, 5.89], [8.754, 8.41, 8.454], [5.62, 3.651, 10.507], [3.71, 7.625, 10.953], [5.674, 2.266, 9.629], [2.573, 0.771, 5.858], [4.541, 2.48, 6.993], [5.128, 10.182, 6.023], [2.434, 8.492, 11.451], [4.159, 4.535, 16.038], [8.606, 8.991, 11.457], [8.073, 10.407, 12.039], [6.663, 4.799, 9.993], [4.967, 7.792, 12.014], [6.488, 6.07, 14.896], [1.484, 4.188, 10.087], [7.547, 5.158, 15.761], [2.347, 10.496, 7.294], [7.31, 2.212, 9.154], [4.578, 6.407, 7.773], [0.988, 2.704, 10.439], [0.838, 5.749, 12.254], [6.376, 6.224, 10.644], [9.881, 2.271, 10.419], [7.896, 7.128, 7.941], [5.435, 1.147, 6.705], [3.135, 2.264, 6.197], [9.962, 4.317, 6.985], [1.315, 0.05, 12.255], [4.354, 2.448, 8.599], [2.32, 7.533, 7.683], [6.473, 6.124, 6.014], [8.878, 5.3, 6.262], [1.109, 0.936, 5.178], [4.12, 8.243, 9.499], [0.96, 6.769, 8.158], [9.624, 3.639, 8.432], [4.681, 8.892, 6.908], [5.628, 5.337, 7.165], [1.713, 1.795, 9.301], [3.78, 10.468, 5.099], [10.198, 8.716, 11.604], [2.54, 4.52, 15.845], [1.05, 9.887, 9.589], [6.007, 5.768, 21.682], [7.262, 2.266, 23.263], [1.218, 3.116, 16.439], [6.003, 2.489, 19.482], [8.73, 5.77, 21.868], [6.008, 2.266, 21.681], [5.97, 0.517, 23.638], [8.734, 0.802, 18.126], [5.968, 7.522, 23.637], [9.848, 9.597, 18.004], [0.158, 4.626, 17.551], [3.783, 7.487, 16.61], [0.715, 4.018, 23.629], [9.846, 7.518, 22.156], [2.106, 0.538, 19.847], [10.073, 7.31, 16.662], [7.341, 9.526, 17.734], [3.596, 0.4, 18.376], [6.367, 9.586, 19.656], [7.264, 9.264, 23.263], [4.79, 9.146, 18.638], [3.482, 2.269, 21.877], [6.01, 9.263, 21.679], [9.845, 4.018, 22.155], [0.716, 0.517, 23.63], [2.284, 2.073, 17.85], [8.732, 9.267, 21.869], [5.067, 1.805, 17.892], [9.069, 2.081, 13.13], [4.594, 7.521, 22.167], [1.6, 8.453, 14.984], [8.412, 7.516, 23.686], [3.157, 4.018, 23.689], [7.48, 7.834, 19.936], [5.969, 4.02, 23.638], [4.815, 4.04, 20.102], [8.409, 4.018, 23.681], [2.007, 9.267, 23.263], [9.972, 3.808, 20.096], [0.715, 7.518, 23.63], [4.954, 5.636, 15.182], [10.182, 7.663, 19.811], [6.624, 5.968, 19.502], [4.391, 4.844, 17.626], [0.988, 2.342, 19.546], [0.758, 5.762, 21.673], [9.524, 10.43, 14.199], [2.008, 5.766, 23.262], [7.264, 5.768, 23.262], [4.754, 6.85, 19.905], [4.826, 0.636, 20.09], [6.967, 0.83, 14.345], [9.845, 0.519, 22.157], [3.48, 9.27, 21.877], [3.156, 0.519, 23.692], [3.48, 5.77, 21.876], [0.755, 2.266, 21.675], [8.411, 0.517, 23.684], [4.596, 0.519, 22.168], [10.037, 0.632, 19.978], [8.629, 4.103, 17.061], [0.741, 9.524, 19.517], [5.492, 8.393, 16.762], [4.596, 4.02, 22.166], [7.144, 3.996, 18.796], [8.654, 7.828, 18.13], [1.967, 4.146, 19.687], [0.757, 9.263, 21.675], [8.728, 2.267, 21.869], [2.009, 2.268, 23.261], [3.154, 7.518, 23.69], [3.48, 5.423, 19.234], [9.694, 8.714, 15.217], [10.171, 2.195, 17.842], [7.714, 7.89, 12.223], [6.598, 6.982, 17.777], [1.375, 2.635, 12.014], [10.534, 4.724, 13.739], [7.385, 0.905, 19.597], [4.818, 3.142, 15.558], [4.802, 0.926, 12.262], [9.921, 3.684, 15.374], [1.885, 7.684, 16.801], [0.492, 1.473, 13.346], [1.91, 6.57, 18.622], [7.68, 2.086, 16.893], [5.713, 1.458, 15.823], [8.723, 5.826, 18.576], [0.221, 5.539, 19.35], [2.92, 9.866, 14.464], [4.693, 10.29, 16.427], [2.062, 9.348, 17.935]]}, "run_times": ["melt and quench of 2 cells with the learned potential PET-MAD, 64 runs (164 atoms): 2,432 to 6,068 s each on 4 vCPUs (AMD EPYC, Intel Xeon).", "r²SCAN relaxation, 117 runs (164 atoms): 139 to 2,108 s each on 16 vCPUs (AMD EPYC, Intel Xeon).", "HSE06 single point, 2 runs (164 atoms): 415 to 482 s each on 16 vCPUs (AMD EPYC)."]}